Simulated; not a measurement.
{"formula": "Tl3CeSb2Se6", "space_group": "C2/m", "property": "refractive index and optical absorption", "method": {"name": "r²SCAN+rVV10 by independent particles, moved to HSE06's gap, without excitons, local fields, phonons or spin–orbit coupling", "program": "dft", "known_error": "In our test on PbTe, whose gap spin–orbit coupling nearly closes, this method falsely made it a solar cell of 28% efficiency."}, "notes": ["Spin–orbit coupling, which is left out, splits a partly filled f shell, and may change the gap and this spectrum markedly.", "The onsets share the error of HSE06's gap. We have no test on such magnets, and in our tests on 44 magnetic insulators of 3d metals HSE06 missed the measured gap by 0.7 eV on average.", "Coordinates of k are in the reciprocal axes of the conventional cell.", "The remaining notes are on the crystal's structure and ground state.", "r²SCAN leaves the 4f electron of trivalent Ce at the Fermi level, which can make an insulator a metal. A partly filled 4f shell has several states in r²SCAN, and a calculation can end in one that is up to 0.1 eV per atom above the lowest.", "The ground state's two gaps alone don't show whether spin–orbit coupling has inverted the bands.", "Beside the open 4f shell of trivalent Ce, Eu or Yb, the gap in r²SCAN+rVV10 usually opens at the 4f levels, and was 4 to 8 times too narrow in our tests on five oxides.", "With spin–orbit coupling a gap in r²SCAN+rVV10 is usually too narrow, unless the bands are inverted, so it needn't be nearer the real one than the gap without.", "r²SCAN+rVV10 can choose the wrong magnetic order, or give one to a crystal that really has none."], "caution": "Some of these results are doubtful; see the notes after them.", "structure": {"cell": {"a": 7.329, "b": 12.662, "c": 7.928, "beta": 107.86}, "sites": [["Tl", "2a", 0, 0, 0], ["Tl", "4g", 0, 0.3366, 0], ["Ce", "2d", 0, 0.5, 0.5], ["Sb", "4h", 0, 0.1663, 0.5], ["Se", "4i", 0.2266, 0, 0.7087], ["Se", "8j", 0.2428, 0.3292, 0.714]], "relaxed_in": "r²SCAN+rVV10", "starting_structure": "a calculated one from the Alexandria database"}, "values": {"refractive_index_at_long_wavelengths": 3.36, "electronic_permittivity": 11.3, "refractive_index_at_589_nm": 4.0, "refractive_index_at_589_nm_by_polarisation": {"along b": 3.91, "at 53° from c": 3.98, "at 35° from a": 4.11}, "birefringence_at_long_wavelengths": 0.058, "birefringence_at_589_nm": 0.197, "abbe_number": null, "onset_of_direct_absorption_at_1_per_μm_eV": 2.23, "onset_above_band_gap_eV": 1.1, "onset_of_direct_absorption_at_10_per_μm_eV": 2.52, "direct_absorption_at_589_nm_per_μm": 0.36, "efficiency_of_an_ideal_solar_cell_0.5_μm_thick_by_direct_absorption_percent": 12.8}, "ground_state": {"method": "r²SCAN+rVV10", "program": "dft", "energy_above_hull_meV_per_atom": 8, "magnetic_order": "ferromagnetic", "kind_of_order_is_decided_in_this_method": false}, "notes_on_the_results": {"notes": ["Spin–orbit coupling takes much of r²SCAN+rVV10's gap, so this spectrum, which lacks it, may be far from the real one.", "Every transition is moved up by 1.06 eV, which makes the least direct gap 1.29 eV, as in HSE06. The band gap in HSE06 is 1.13 eV, and without phonons nothing is absorbed between the two.", "The transition across r²SCAN+rVV10's least direct gap, at the zone-boundary point k = (0, 1, 0), is forbidden or nearly so: its Kane energy 2|p|²/m is under 0.01 eV. The first transition at that point whose mean Kane energy is 1 eV or more lies 0.84 eV higher.", "Direct absorption that is under 1 per μm, but can still matter in a thick piece, begins at the least direct gap of 1.29 eV.", "Some polarisation reaches 1 per μm at 2.14 eV, and at 2.37 eV all of them do, a spread of 0.23 eV. The first polarisation lies at 3° from a and the last along b, 90° apart.", "Up to 8 eV, the mean ε₂, smoothed by 0.1 eV, has a peak of 23 at 4.0 eV.", "Light of 589 nm lies above the direct gap, so the index there is the real part of a complex one, which we haven't tested and which can change fast with the wavelength. The mean index rises by 0.7989 from 656 to 486 nm, for an Abbe number of 3.8, which doesn't count, since the crystal absorbs at or near those wavelengths.", "Sunlight (AM1.5G) offers 43.3 mA/cm² above the band gap of 1.13 eV, of which a film 500 nm thick on a mirror, with no reflection at its front, absorbs 17.0 by direct transitions. With only the radiative loss of a perfect absorber with that gap, a film's efficiency would be 12.8%. That is as uncertain as the absorption near the edge.", "The shift exceeds the gap that it corrects, so the strength of the absorption near the edge is uncertain. Where that absorption is strong, the index is uncertain too, even at long wavelengths. In a magnet one shift for all transitions is crude, and those within an ion's own shell, which colour many such crystals, are missing. With Tl, spin–orbit coupling could lower the edge by anything from almost nothing to about 1.2 eV, and no value from this spectrum is corrected for that. If p, d or f levels of Tl and Sb form a band edge, spin–orbit coupling mixes them, which can brighten a weak or forbidden transition, though not one that parity forbids, and can shrink the spread between polarisations. r²SCAN+rVV10 misplaces the f levels of Ce, so the transitions from or to them are unreliable.", "The remaining notes are on the crystal's structure and ground state.", "The magnetic order is undecided, since the lowest states are too close to rank with confidence. The spins lie 7.3 Å or more apart and hardly couple, so they would be paramagnetic at all but the lowest temperatures."]}, "run_times": {"this_property": ["HSE06 single point with band energies (12 atoms, 3×3×3 k-mesh, bands at 7 k-points, spin-polarised): 4.0 min on 16 vCPUs (AMD EPYC).", "r²SCAN+rVV10 single point with independent-particle optics, 2 runs (12 atoms, 120 k-points, spin-polarised): 2.4 min (1 k-point for the optics, 28 empty bands) and 37 min (74 empty bands, k·p interpolation between the k-points) on 16 vCPUs (Intel Xeon).", "Together these used 12 vCPU-hours."]}}